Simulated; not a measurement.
{"formula": "Cu2CdGeSeS3", "space_group": "Cm", "property": "surface energy and band edges", "of": {"face": "(2 0 -1)", "terminations": ["S, with 2 Cu at 0.13 Å beneath it as cut", "CdGeS2, with Se at 1.80 Å beneath it as cut"]}, "method": {"name": "r²SCAN on a slab", "program": "dft"}, "notes": ["The cut breaks 4.8 Cu–S (2.29 Å), 2.4 Cd–Se (2.63 Å) and 2.4 Ge–S (2.26 Å) bonds per nm², for the two new faces together.", "The slab's two sides differ, so its energy and stress are their means, and any pair of numbers is in the order of the terminations.", "The slab is bare and stoichiometric. A learned potential (PET-OMat) chose its cut.", "The remaining notes are on the crystal's structure and ground state.", "r²SCAN puts Cu's and Ag's filled d levels too high, so such a compound's gap is typically 0.6 to 1.1 eV too narrow, and can close."], "caution": "Some of these results are doubtful; see the notes after them.", "values": {"mean_surface_energy_J_per_m2": null, "ionisation_energy_eV": null, "electron_affinity_eV": null}, "structure": {"cell": {"a": 7.872, "b": 7.862, "c": 6.581, "beta": 126.17}, "sites": [["Cu", "4b", 0, 0.2353, 0], ["Cd", "2a", 0.4909, 0, 0.4775], ["Ge", "2a", 0.9838, 0, 0.4829], ["Se", "2a", 0.3571, 0, 0.762], ["S", "2a", 0.8914, 0, 0.7488], ["S", "4b", 0.3561, 0.2743, 0.2184]], "relaxed_in": "r²SCAN", "starting_structure": "a calculated one from the Open Quantum Materials Database", "slab": {"atoms": 40, "thickness_A": 19.7, "surface_cell": {"a": 6.61, "b": 6.61, "gamma": 107.0}}}, "ground_state": {"method": "r²SCAN", "program": "dft", "energy_above_hull_meV_per_atom": 14, "magnetic_order": "none"}, "notes_on_the_results": {"notes": ["As cut, the slab has an electric field inside, from a polar cut or from charge that passes between its sides, and it wasn't relaxed. Another termination of this face needn't have one. Such a field tilts a slab's levels, and makes its energy depend on its thickness. So its figures are unreliable, and none is given as a value."], "on_the_method": {"known_error": "None applies, since it gives no value."}}, "run_times": {"this_property": ["The learned potential PET-OMat, first guess at the structure, which DFT may not use (8 atoms): 10 s on 4 vCPUs (Intel Xeon).", "The learned potential PET-OMat, screening and relaxations of candidate slabs, 5 runs (at most 128 atoms): from 38 s (1 face) to 5.0 min (13 faces) on 16 vCPUs, summing to 9.0 min.", "r²SCAN single point, 31 runs: from 17 s (32 atoms, 6 k-points, cell with vacuum) to 6.4 min (96 atoms, 30 k-points, cell with vacuum) on 16 vCPUs (AMD EPYC), summing to 58 min.", "r²SCAN single point, 6 runs: from 25 s (8 atoms, 252 k-points) to 41 s (24 atoms, 9 k-points, cell with vacuum) on 4 vCPUs (AMD EPYC), summing to 3.2 min.", "r²SCAN relaxation in a fixed cell, 7 runs (cell with vacuum): from 43 s (24 atoms, 16 k-points, 5 steps) to 8.0 min (80 atoms, 20 k-points, 7 steps) on 16 vCPUs (AMD EPYC), summing to 16 min.", "HSE06 single point with band energies (8 atoms, 100 k-points, bands at 2 k-points): 36 s on 16 vCPUs (AMD EPYC).", "r²SCAN single point with band energies, 2 runs (8 atoms, bands at 1 k-point): 14 s (100 k-points) and 16 s (128 k-points) on 4 vCPUs (AMD EPYC).", "r²SCAN single point with band energies, 2 runs (cell with vacuum): 89 s (40 atoms, 25 k-points, bands at 20 k-points) and 2.2 min (48 atoms, 18 k-points, bands at 22 k-points) on 16 vCPUs (AMD EPYC).", "HSE06 single point, 3 runs (cell with vacuum): from 7.1 min (24 atoms, 9 k-points) to 94 min (48 atoms, 6 k-points) on 16 vCPUs (AMD EPYC), summing to 1.9 h.", "Together these used 54 vCPU-hours.", "These runs were for 9 cuts of its faces together."]}}